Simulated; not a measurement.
{"formula": "La3SbP2", "space_group": "Immm", "property": "Mössbauer parameters", "of": {"nucleus": "121Sb"}, "method": {"name": "r²SCAN+rVV10", "program": "dft", "known_error": "In our tests its isomer shifts missed 16 measured ones by 0.5 mm/s on average, and its quadrupole couplings missed 83 measured ones of various elements, three of them Sb's, by 10% in the median."}, "notes": ["The parameters are for atoms at rest. Velocities are for the γ ray of 37.13 keV. The coupling is eQVzz, for the ground level's tabulated quadrupole moment Q of −543 mb (Stone, IAEA, INDC(NDS)-0833, 2021).", "The isomer shift is against InSb, from the density at the nucleus by a straight line that is fitted to the measured shifts of 16 sites. In our tests that line put InSb itself at +0.47 mm/s, and not at zero. How well it ranks similar crystals hasn't been tested.", "Spin–orbit coupling is left out, which can move the gradients at and beside Sb. In our tests it moved some heavy elements' by next to nothing, and Bi's in Bi₂Se₃ by over half."], "structure": {"cell": {"a": 4.365, "b": 6.247, "c": 13.204}, "sites": [["La", "2a", 0, 0, 0], ["La", "4i", 0, 0, 0.3205], ["Sb", "2d", 0.5, 0, 0.5], ["P", "4j", 0.5, 0, 0.1648]], "relaxed_in": "r²SCAN+rVV10", "starting_structure": "a calculated one from the Alexandria database"}, "values": {"sites": {"Sb": {"isomer_shift_mm_per_s": 0.91, "quadrupole_coupling_mm_per_s": 0.95, "Vzz_1e21_V_per_m2": -2.16, "asymmetry": 0.66, "Vzz_axis": "along b (towards a neighbouring La)"}}}, "ground_state": {"method": "r²SCAN+rVV10", "program": "dft", "energy_above_hull_meV_per_atom": 45, "magnetic_order": "none"}, "notes_on_the_results": {"notes": ["By Löwdin's projections, Sb's valence shell holds 1.52 s and 3.87 p electrons, of which the p orbital along the axis of Vzz holds 1.28 electrons, and the two across it 1.29 each on average. These counts move charge from anions to cations, so they compare only between sites with like neighbours, and to about 0.03 electron. In our tests an imbalance of under 0.2 electron followed the gradient poorly. In a few test crystals an s electron was worth about −19 mm/s of shift, and a p electron +1."]}, "run_times": {"this_property": ["r²SCAN+rVV10 single point with electric field gradients, 2 runs (6 atoms): 10 s (1,080 k-points) and 17 s (2,560 k-points) on 16 vCPUs (AMD EPYC).", "r²SCAN+rVV10 single point (6 atoms, 480 k-points): 33 s on 4 vCPUs (Intel Xeon).", "Together these used 9.4 vCPU-minutes."]}}